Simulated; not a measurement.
{"formula": "VRe2O9", "space_group": "Cmc2_1", "property": "infrared spectrum", "method": {"name": "r²SCAN+U+rVV10 (U = 1 eV on V), from the harmonic vibrations at Γ and the Born charges, with those charges from Berry phases, and with the electronic permittivity in HSE06", "program": "dft", "known_error": "In our tests of r²SCAN on 200 measured infrared and Raman lines of 41 crystals, half of the frequencies were within 1.6% and nine in ten within 7%, soft ones worst, but no intensity was compared with a measurement; none of those tests was on a magnet."}, "notes": ["In our tests HSE06's electronic permittivity was 5% below the measured one in MnO, and 7 to 25% below PBEsol+U's in four oxides.", "By symmetry, the optical modes are 14A2, seen in Raman spectra alone; and 21A1 + 13B1 + 21B2, seen in both Raman and infrared spectra.", "Only a few kinds of bond are examined in naming a mode's motion, so it may also stretch others.", "The magnetic order has less symmetry than the atoms, and the modes are averaged over its domains, so any splitting that it causes is left out.", "The lines are at their harmonic, transverse frequencies. Stability away from Γ wasn't calculated. Intensities are areas, averaged over directions and for a mole of the formula as it's written. A relative one has the largest as 100, and is null where symmetry forbids the line. Brackets give the direction of the field that is absorbed. Only the main shares of the kinetic energy are given.", "The values leave out spin–orbit coupling.", "The remaining notes are on the crystal's structure and ground state.", "r²SCAN+U+rVV10 can choose the wrong magnetic order, or give one to a crystal that really has none.", "A U can give moments to a compound with one d electron that really has none, as it does the metal SrVO₃, and VO₂, whose ions really pair."], "caution": "Some of these results are doubtful; see the notes after them.", "values": {"infrared_active_lines": 55, "strongest_line_cm-1": 925, "its_intensity_km_per_mol": 1466, "total_intensity_km_per_mol": 7476, "highest_polar_longitudinal_frequency_cm-1": 1084, "lines": [{"frequency_cm-1": 30, "symmetry": "B2 (∥ b)", "relative_intensity": 0, "raman_active": true, "kinetic_energy": "Re 61%, O 38%"}, {"frequency_cm-1": 46, "symmetry": "A2", "relative_intensity": null, "raman_active": true, "kinetic_energy": "Re 61%, O 30%"}, {"frequency_cm-1": 49, "symmetry": "A1 (∥ c)", "relative_intensity": 0, "raman_active": true, "kinetic_energy": "Re 64%, O 28%"}, {"frequency_cm-1": 53, "symmetry": "A1 (∥ c)", "relative_intensity": 0, "raman_active": true, "kinetic_energy": "Re 70%, O 30%"}, {"frequency_cm-1": 55, "symmetry": "B1 (∥ a)", "relative_intensity": 0, "raman_active": true, "kinetic_energy": "O 71%, Re 29%"}, {"frequency_cm-1": 64, "symmetry": "A2", "relative_intensity": null, "raman_active": true, "kinetic_energy": "O 54%, Re 46%"}, {"frequency_cm-1": 75, "symmetry": "B2 (∥ b)", "relative_intensity": 0, "raman_active": true, "kinetic_energy": "Re 65%, O 34%"}, {"frequency_cm-1": 82, "symmetry": "A1 (∥ c)", "relative_intensity": 0, "raman_active": true, "kinetic_energy": "O 72%, Re 25%"}, {"frequency_cm-1": 94, "symmetry": "B2 (∥ b)", "relative_intensity": 0, "raman_active": true, "kinetic_energy": "O 48%, Re 48%"}, {"frequency_cm-1": 99, "symmetry": "B1 (∥ a)", "relative_intensity": 0, "raman_active": true, "kinetic_energy": "O 94%"}, {"frequency_cm-1": 101, "symmetry": "A2", "relative_intensity": null, "raman_active": true, "kinetic_energy": "O 91%"}, {"frequency_cm-1": 111, "symmetry": "A1 (∥ c)", "relative_intensity": 1, "raman_active": true, "kinetic_energy": "O 47%, Re 36%, V 17%"}, {"frequency_cm-1": 114, "symmetry": "B2 (∥ b)", "relative_intensity": 0, "raman_active": true, "kinetic_energy": "O 62%, V 21%, Re 17%"}, {"frequency_cm-1": 122, "symmetry": "B1 (∥ a)", "relative_intensity": 0, "raman_active": true, "kinetic_energy": "O 69%, Re 29%"}, {"frequency_cm-1": 136, "symmetry": "A1 (∥ c)", "relative_intensity": 0, "raman_active": true, "kinetic_energy": "O 65%, Re 33%"}, {"frequency_cm-1": 144, "symmetry": "B2 (∥ b)", "relative_intensity": 0, "raman_active": true, "kinetic_energy": "O 58%, Re 40%"}, {"frequency_cm-1": 145, "symmetry": "A2", "relative_intensity": null, "raman_active": true, "kinetic_energy": "O 83%, Re 16%"}, {"frequency_cm-1": 155, "symmetry": "B1 (∥ a)", "relative_intensity": 0, "raman_active": true, "kinetic_energy": "O 83%"}, {"frequency_cm-1": 162, "symmetry": "A2", "relative_intensity": null, "raman_active": true, "kinetic_energy": "O 83%"}, {"frequency_cm-1": 188, "symmetry": "A1 (∥ c)", "relative_intensity": 0, "raman_active": true, "kinetic_energy": "O 64%, V 21%, Re 15%"}, {"frequency_cm-1": 191, "symmetry": "B1 (∥ a)", "relative_intensity": 1, "raman_active": true, "kinetic_energy": "O 98%"}, {"frequency_cm-1": 192, "symmetry": "B2 (∥ b)", "relative_intensity": 0, "raman_active": true, "kinetic_energy": "O 54%, V 37%"}, {"frequency_cm-1": 202, "symmetry": "A2", "relative_intensity": null, "raman_active": true, "kinetic_energy": "O 98%"}, {"frequency_cm-1": 205, "symmetry": "A1 (∥ c)", "relative_intensity": 2, "raman_active": true, "kinetic_energy": "O 62%, V 30%"}, {"frequency_cm-1": 212, "symmetry": "B2 (∥ b)", "relative_intensity": 0, "raman_active": true, "kinetic_energy": "O 79%"}, {"frequency_cm-1": 226, "symmetry": "A2", "relative_intensity": null, "raman_active": true, "kinetic_energy": "O 99%"}, {"frequency_cm-1": 245, "symmetry": "B1 (∥ a)", "relative_intensity": 0, "raman_active": true, "kinetic_energy": "O 98%"}, {"frequency_cm-1": 271, "symmetry": "A1 (∥ c)", "relative_intensity": 0, "raman_active": true, "kinetic_energy": "O 58%, V 32%"}, {"frequency_cm-1": 273, "symmetry": "B2 (∥ b)", "relative_intensity": 6, "raman_active": true, "kinetic_energy": "O 49%, V 40%"}, {"frequency_cm-1": 297, "symmetry": "A2", "relative_intensity": null, "raman_active": true, "kinetic_energy": "O 87%"}, {"frequency_cm-1": 300, "symmetry": "B1 (∥ a)", "relative_intensity": 26, "raman_active": true, "kinetic_energy": "O 62%, V 35%"}, {"frequency_cm-1": 308, "symmetry": "B1 (∥ a)", "relative_intensity": 12, "raman_active": true, "kinetic_energy": "O 63%, V 29%"}, {"frequency_cm-1": 313, "symmetry": "A2", "relative_intensity": null, "raman_active": true, "kinetic_energy": "V 48%, O 39%"}, {"frequency_cm-1": 318, "symmetry": "A1 (∥ c)", "relative_intensity": 2, "raman_active": true, "kinetic_energy": "O 91%"}, {"frequency_cm-1": 322, "symmetry": "A2", "relative_intensity": null, "raman_active": true, "kinetic_energy": "O 79%, V 17%"}, {"frequency_cm-1": 327, "symmetry": "B2 (∥ b)", "relative_intensity": 11, "raman_active": true, "kinetic_energy": "O 83%"}, {"frequency_cm-1": 332, "symmetry": "A1 (∥ c)", "relative_intensity": 0, "raman_active": true, "kinetic_energy": "O 75%, V 21%"}, {"frequency_cm-1": 337, "symmetry": "B1 (∥ a)", "relative_intensity": 0, "raman_active": true, "kinetic_energy": "O 85%"}, {"frequency_cm-1": 339, "symmetry": "B2 (∥ b)", "relative_intensity": 4, "raman_active": true, "kinetic_energy": "O 92%"}, {"frequency_cm-1": 342, "symmetry": "B2 (∥ b)", "relative_intensity": 0, "raman_active": true, "kinetic_energy": "O 87%"}, {"frequency_cm-1": 348, "symmetry": "A1 (∥ c)", "relative_intensity": 0, "raman_active": true, "kinetic_energy": "O 98%"}, {"frequency_cm-1": 351, "symmetry": "B2 (∥ b)", "relative_intensity": 1, "raman_active": true, "kinetic_energy": "O 95%"}, {"frequency_cm-1": 354, "symmetry": "A1 (∥ c)", "relative_intensity": 0, "raman_active": true, "kinetic_energy": "O 91%"}, {"frequency_cm-1": 359, "symmetry": "A2", "relative_intensity": null, "raman_active": true, "kinetic_energy": "O 90%"}, {"frequency_cm-1": 361, "symmetry": "B2 (∥ b)", "relative_intensity": 5, "raman_active": true, "kinetic_energy": "O 82%"}, {"frequency_cm-1": 369, "symmetry": "B1 (∥ a)", "relative_intensity": 3, "raman_active": true, "kinetic_energy": "O 91%"}, {"frequency_cm-1": 375, "symmetry": "A1 (∥ c)", "relative_intensity": 3, "raman_active": true, "kinetic_energy": "O 92%"}, {"frequency_cm-1": 379, "symmetry": "B1 (∥ a)", "relative_intensity": 6, "raman_active": true, "kinetic_energy": "O 80%, V 16%"}, {"frequency_cm-1": 391, "symmetry": "A2", "relative_intensity": null, "raman_active": true, "kinetic_energy": "O 87%"}, {"frequency_cm-1": 393, "symmetry": "A1 (∥ c)", "relative_intensity": 9, "raman_active": true, "kinetic_energy": "O 69%, V 26%"}, {"frequency_cm-1": 395, "symmetry": "B2 (∥ b)", "relative_intensity": 3, "raman_active": true, "kinetic_energy": "O 78%, V 18%"}, {"frequency_cm-1": 889, "symmetry": "B1 (∥ a)", "relative_intensity": 99, "raman_active": true, "kinetic_energy": "O 90%"}, {"frequency_cm-1": 890, "symmetry": "A2", "relative_intensity": null, "raman_active": true, "kinetic_energy": "O 90%"}, {"frequency_cm-1": 907, "symmetry": "A2", "relative_intensity": null, "raman_active": true, "kinetic_energy": "O 90%"}, {"frequency_cm-1": 911, "symmetry": "B1 (∥ a)", "relative_intensity": 79, "raman_active": true, "kinetic_energy": "O 90%"}, {"frequency_cm-1": 923, "symmetry": "A1 (∥ c)", "relative_intensity": 43, "raman_active": true, "kinetic_energy": "O 89%"}, {"frequency_cm-1": 925, "symmetry": "B2 (∥ b)", "relative_intensity": 100, "raman_active": true, "kinetic_energy": "O 90%"}, {"frequency_cm-1": 934, "symmetry": "A1 (∥ c)", "relative_intensity": 4, "raman_active": true, "kinetic_energy": "O 90%"}, {"frequency_cm-1": 959, "symmetry": "A1 (∥ c)", "relative_intensity": 46, "raman_active": true, "kinetic_energy": "O 89%"}, {"frequency_cm-1": 968, "symmetry": "B2 (∥ b)", "relative_intensity": 0, "raman_active": true, "kinetic_energy": "O 89%"}, {"frequency_cm-1": 979, "symmetry": "B2 (∥ b)", "relative_intensity": 12, "raman_active": true, "kinetic_energy": "O 90%"}, {"frequency_cm-1": 982, "symmetry": "A1 (∥ c)", "relative_intensity": 10, "raman_active": true, "kinetic_energy": "O 89%"}, {"frequency_cm-1": 998, "symmetry": "B2 (∥ b)", "relative_intensity": 4, "raman_active": true, "kinetic_energy": "O 89%"}, {"frequency_cm-1": 1023, "symmetry": "A1 (∥ c)", "relative_intensity": 2, "raman_active": true, "kinetic_energy": "O 99%"}, {"frequency_cm-1": 1027, "symmetry": "B2 (∥ b)", "relative_intensity": 0, "raman_active": true, "kinetic_energy": "O 99%"}, {"frequency_cm-1": 1038, "symmetry": "B2 (∥ b)", "relative_intensity": 0, "raman_active": true, "kinetic_energy": "O 98%"}, {"frequency_cm-1": 1042, "symmetry": "A1 (∥ c)", "relative_intensity": 0, "raman_active": true, "kinetic_energy": "O 98%"}, {"frequency_cm-1": 1072, "symmetry": "A1 (∥ c)", "relative_intensity": 8, "raman_active": true, "kinetic_energy": "O 79%, V 21%", "motion": "stretches V–O"}, {"frequency_cm-1": 1081, "symmetry": "B2 (∥ b)", "relative_intensity": 2, "raman_active": true, "kinetic_energy": "O 79%, V 19%", "motion": "stretches V–O"}]}, "structure": {"cell": {"a": 5.675, "b": 14.418, "c": 8.733}, "sites": [["V", "4a", 0, 0.1153, 0], ["Re", "4a", 0, 0.2265, 0.4144], ["Re", "4a", 0, 0.4728, 0.0937], ["O", "4a", 0, 0.0623, 0.8434], ["O", "4a", 0, 0.1312, 0.5286], ["O", "4a", 0, 0.1901, 0.2268], ["O", "4a", 0, 0.3939, 0.2402], ["O", "4a", 0, 0.4158, 0.9227], ["O", "8b", 0.2491, 0.4563, 0.6063], ["O", "8b", 0.2446, 0.2119, 0.9583]], "relaxed_in": "r²SCAN+U+rVV10 (U = 1 eV on V)", "starting_structure": "a measured one from the Crystallography Open Database"}, "ground_state": {"method": "r²SCAN+U+rVV10", "program": "dft", "energy_above_hull_meV_per_atom": 0, "magnetic_order": "antiferromagnetic"}, "notes_on_the_results": {"notes": ["The second strongest line, at 889 cm⁻¹, is 99% as strong as the strongest, so a small error could make them change places.", "The Born charges, as means over directions and each element's atoms, are 4.38 for V, 4.08 for Re and −1.39 for O. A line's dipole needn't follow from the mean Born charges, since their principal values run from −3.81 to −0.25 for O."]}, "run_times": {"this_property": ["r²SCAN+U+rVV10 finite-difference Γ-point phonons with their ground state (48 atoms, 24 k-points, spin-polarised): 83 min on 16 vCPUs (AMD EPYC).", "r²SCAN+U+rVV10 single point with Berry-phase polarisation, 73 runs (48 atoms, 48 k-points, spin-polarised): 93 s to 2.6 min each on 16 vCPUs, summing to 2.4 h.", "HSE06 single point (48 atoms, 6 k-points, spin-polarised): 13 min on 16 vCPUs (AMD EPYC).", "HSE06 DFPT permittivity and Born charges with their ground state (48 atoms, 6 k-points, further k-points of its own for the field's response, spin-polarised): 43 min on 32 vCPUs (Intel Xeon).", "Together these used 87 vCPU-hours."]}}